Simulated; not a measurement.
{"formula": "K4Ge(P2S6)2", "space_group": "C2/c", "property": "the gap and the moments in a hybrid functional", "method": {"name": "a hybrid functional, starting from the crystal as relaxed in r²SCAN+rVV10", "program": "dft", "settings": {"hybrid": "PBE0"}, "run_in": "PBE0", "as_run": ["The DFT code calculated the crystal as relaxed in r²SCAN+rVV10, with no atom moved, in PBE0, which has 25% exact exchange at every range, with the rest of exchange and correlation from PBE."], "in_general": "Bands and any moments are made self-consistent in the hybrid from the ground state's magnetic order, with atoms held and without spin–orbit coupling. The less a crystal screens, the more exact exchange it needs. In our tests against 125 nonmagnetic solids' measured gaps, HSE06 was mostly nearer where PBE0 gave under 5 eV, which averaged 0.5 too wide. PBE0 was nearer above. Beyond 6.5 eV both fell short. The DFT code gives the levels and the moments, and our own scripts find the band edges among them."}, "notes": ["The DFT code calculated the crystal as relaxed in r²SCAN+rVV10, with no atom moved, in PBE0, which has 25% exact exchange at every range, with the rest of exchange and correlation from PBE."], "structure": {"cell": {"a": 11.992, "b": 7.764, "c": 23.176, "beta": 99.81}, "sites": [["K", "8f", 0.0972, 0.0883, 0.1857], ["K", "8f", 0.1845, 0.4766, 0.545], ["Ge", "4e", 0, 0.541, 0.25], ["P", "8f", 0.0963, 0.2844, 0.8748], ["P", "8f", 0.1494, 0.437, 0.3839], ["S", "8f", 0.0409, 0.2999, 0.4199], ["S", "8f", 0.0678, 0.323, 0.6789], ["S", "8f", 0.0789, 0.2067, 0.9532], ["S", "8f", 0.1444, 0.3748, 0.2918], ["S", "8f", 0.1915, 0.1484, 0.8289], ["S", "8f", 0.1906, 0.0686, 0.5777]], "relaxed_in": "r²SCAN+rVV10", "starting_structure": "a measured one from the Crystallography Open Database"}, "values": {"band_gap_by_PBE0_in_eV": 3.88}, "notes_on_the_results": {"notes": ["Band gap (PBE0): 3.88 eV, indirect, from a point near k = (0.38, 0, −0.61) to a point near k = (0, 0.18, 0). At their nearest, the two edges' k-points lie 0.28 Å⁻¹ apart. The least direct gap is 3.94 eV, at Γ. r²SCAN+rVV10's own gap is 2.44 eV, and its least direct gap is 2.49 eV. Here k is in the reciprocal axes of the conventional cell."]}, "run_times": {"this_calculation": ["PBE0 single point with band energies (42 atoms, 9 k-points, bands at 7 k-points): 47 s on 32 vCPUs (AMD EPYC)."]}}